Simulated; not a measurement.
{"formula": "LaCuC", "space_group": "C2/m", "property": "electric field gradients and quadrupole couplings", "method": {"name": "r²SCAN", "program": "dft", "known_error": "In our tests on 74 crystals, 83 quadrupole couplings of various elements lay typically 10% from the measured ones, and within 25% four times in five, though small ones can be far off."}, "notes": ["The gradients are for atoms at rest. Vzz is the tensor's principal value of largest size. A coupling is the size of eQVzz/h, for the isotope's tabulated quadrupole moment Q (Stone, IAEA, INDC(NDS)-0833, 2021)."], "caution": "Some of these results are doubtful; see the notes after them.", "structure": {"cell": {"a": 7.521, "b": 4.016, "c": 7.728, "beta": 104.04}, "sites": [["La", "4i", 0.0812, 0, 0.288], ["Cu", "4i", 0.3399, 0, 0.0059], ["C", "4i", 0.415, 0, 0.4517]], "relaxed_in": "r²SCAN", "starting_structure": "a calculated one from the Alexandria database"}, "values": {"sites": {"La": {"Vzz_1e21_V_per_m2": -11.6, "asymmetry": 0.43, "isotope": "139La", "quadrupole_coupling_size_MHz": 57.9, "highest_NQR_line_MHz": 12.2}, "Cu": {"Vzz_1e21_V_per_m2": 5.63, "asymmetry": 0.37, "Vzz_axis": "at 89° to its shortest bond (to Cu)", "isotope": "63Cu", "quadrupole_coupling_size_MHz": 29.9, "highest_NQR_line_MHz": 15.3}, "C": {"Vzz_1e21_V_per_m2": -5.2, "asymmetry": 0.05}}}, "ground_state": {"method": "r²SCAN", "program": "dft", "energy_above_hull_meV_per_atom": 28, "magnetic_order": "none"}, "notes_on_the_results": {"notes": ["By Löwdin's projections, Cu's d orbitals hold 9.76 electrons, and dxy + dx²−y² − (dxz + dyz)/2 − dz² is 0.00, with z along the axis of Vzz. These counts move charge from anions to cations, so they compare only between sites with like neighbours, and to about 0.03 electron. A positive imbalance makes Vzz more positive, but uneven p orbitals, which aren't counted, often outweigh it.", "At La and C, a coarser mesh of k-points may change the gradient by up to a quarter, or by 0.04 × 10²¹ V/m² where it is small."]}, "run_times": {"this_property": ["r²SCAN single point with electric field gradients, 2 runs (6 atoms): 16 s (1,792 k-points) and 27 s (3,600 k-points) on 16 vCPUs (AMD EPYC).", "r²SCAN single point (6 atoms, 768 k-points): 30 s on 4 vCPUs (AMD EPYC).", "Together these used 13 vCPU-minutes."]}}